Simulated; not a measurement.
{"formula": "BiInNbO6", "space_group": "P4_2nm", "property": "relaxed structure and formation energy", "method": {"name": "r²SCAN", "program": "dft", "known_error": "On oxides and halides in our tests, it missed measured formation enthalpies by 0.07 eV per atom and volumes by 1% on average. Its competing phases and elements may have used any of our builds. Put on one zero, their energies agreed within 0.13 meV per atom in nine of ten, but about one magnetic run in fifty ended in another state."}, "notes": ["A learned potential took the relaxation's first steps, and DFT finished it. No distortion of lower symmetry was looked for, except any that an order of spins or orbitals brings, so the crystal may be unstable against one.", "The values with spin–orbit coupling rest on a further run, with no atom moved. All the others leave it out. In our tests on four compounds of Pb, formation energies lay 0.12 eV per atom below measured enthalpies on average without the coupling, and 0.03 below with it.", "The hull is built from a list of measured and predicted phases of these elements, in the same method. Most of those were relaxed by a learned potential and then loosely by DFT, which in a few left the potential's cell as it was.", "In our tests the cohesive energies of 22 transition metals missed by 0.4 eV per atom on average, and a compound carries its elements' errors in proportion.", "Without spin–orbit coupling, which lowers free atoms of Tl, Pb, Bi and Po, the cohesive energy is too high.", "The states at the Fermi level are averaged over about 0.1 eV.", "A label such as O1 counts that element's sites, in the structure's order.", "Our list of phases has no other structure of this formula, so none was compared."], "caution": "Some of these results are doubtful; see the notes after them.", "values": {"formation_energy_eV_per_atom": -1.951, "energy_above_hull_meV_per_atom": 101, "cohesive_energy_eV_per_atom": 5.08, "band_gap_eV": 0.0, "states_at_fermi_level_per_eV_per_atom": 0.18, "unenhanced_sommerfeld_coefficient_mJ_per_K2_per_mol_of_atoms": 0.42, "density_g_per_cm3": 7.14, "volume_Å3_per_atom": 13.25, "magnetic_order": "none", "formation_energy_with_spin_orbit_eV_per_atom": -1.894, "band_gap_with_spin_orbit_eV": 0.0, "states_at_fermi_level_with_spin_orbit_per_eV_per_atom": 0.18, "dimensions_of_bonding": 3, "is_polar": true, "nearest_neighbours_Å": {"Nb–O": 1.93, "In–O": 2.14, "Bi–O": 2.19}, "neighbours": {"Bi": "6 O (2 at 2.19, 2 at 2.20 and 2 at 2.33 Å) [BiO₆ octahedron, angles 69 to 104°]", "In": "6 O (2 at 2.14, 2 at 2.16 and 2 at 2.18 Å) [InO₆ octahedron, angles 71 to 103°]", "Nb": "6 O (2 at 1.93, 2 at 2.01 and 2 at 2.07 Å) [NbO₆ octahedron, angles 75 to 99°]", "O1": "1 Nb at 2.07 Å, 1 In at 2.16 Å and 1 Bi at 2.20 Å", "O2": "1 Nb at 1.93 Å, 1 In at 2.14 Å and 1 Bi at 2.33 Å", "O3": "1 Nb at 2.01 Å, 1 In at 2.18 Å and 1 Bi at 2.19 Å"}, "shortest_distances_of_other_pairs_Å": {"Bi–In": 3.27, "Bi–Nb": 3.33, "In–Nb": 3.4}, "lowest_mixture_of_other_formulas": [{"formula": "BiNbO4", "space_group": "Pnna", "share_of_atoms": 0.667, "formation_energy_eV_per_atom": -2.304, "structure_is_from": "the Materials Project"}, {"formula": "In2O3", "space_group": "Ia-3", "share_of_atoms": 0.278, "formation_energy_eV_per_atom": -1.851, "structure_is_from": "the Materials Project"}, {"formula": "O2", "space_group": "C2/m", "share_of_atoms": 0.056, "formation_energy_eV_per_atom": -0.028, "structure_is_from": "the Materials Project"}], "energy_above_that_mixture_meV_per_atom": 101}, "structure": {"cell": {"a": 4.883, "c": 10.002}, "sites": [["Bi", "2a", 0, 0, 0], ["In", "2a", 0, 0, 0.3271], ["Nb", "2a", 0, 0, 0.6675], ["O", "4c", 0.1819, 0.1819, 0.5028], ["O", "4c", 0.192, 0.192, 0.8079], ["O", "4c", 0.2094, 0.2094, 0.1639]], "relaxed_in": "r²SCAN", "before_relaxation": {"source": "a calculated one from the Alexandria database", "space_group": "P4_2nm", "cell": {"a": 4.959, "c": 10.121}, "sites": [["Bi", "2a", 0, 0, 0], ["In", "2a", 0, 0, 0.3271], ["Nb", "2a", 0, 0, 0.6677], ["O", "4c", 0.1807, 0.1807, 0.5029], ["O", "4c", 0.1918, 0.1918, 0.8085], ["O", "4c", 0.2089, 0.2089, 0.1646]]}}, "notes_on_the_results": {"notes": ["Through its 6 O, Bi shares edges with 1 In and 1 Nb, and corners with 4 In and 4 Nb. Through its 6 O, In shares edges with 1 Bi and 1 Nb, and corners with 4 Bi and 4 Nb. Through its 6 O, Nb shares edges with 1 Bi and 1 In, and corners with 4 Bi and 4 In.", "The formation energy is relative to rhombohedral Bi, tetragonal In, bcc Nb and O₂ molecules.", "No lower state came from starting with parallel spins.", "Its electrons could fill whole bands, but these overlap the next by at least 1.21 eV.", "By the formula's charges, its Bi has a partly filled s shell, so in the real crystal those ions may split into two valences and open a gap. In our tests BaBiO₃, SrBiO₃ and BiO₂ were metals with one Bi site, but had gaps in lower forms with two."]}, "run_times": {"relaxation_and_ground_state": ["The learned potential PET-MAD, first guess at the structure, which DFT may not use (18 atoms): 12 s on 4 vCPUs (AMD EPYC).", "r²SCAN single point, 5 runs (18 atoms): from 17 s (128 k-points, light settings) to 35 s (384 k-points) on 4 vCPUs (AMD EPYC), summing to 2.1 min.", "r²SCAN relaxation (18 atoms, 192 k-points, 6 steps): 16 s on 16 vCPUs (AMD EPYC).", "r²SCAN single point with band energies (18 atoms, 192 k-points, bands at 121 k-points): 18 s on 16 vCPUs (AMD EPYC).", "r²SCAN single point with density of states (18 atoms, 72 k-points, 576-point k-mesh for the density of states): 14 s on 16 vCPUs (AMD EPYC).", "r²SCAN+SOC single point with density of states (18 atoms, 72 k-points, 576-point k-mesh for the density of states): 39 s on 16 vCPUs (AMD EPYC).", "Together these used 32 vCPU-minutes."]}}